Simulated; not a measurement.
{"formula": "MgCd7O8", "space_group": "P3m1", "property": "point defect", "of": {"defect": "O vacancy", "site": ["O", "1b", "1/3", "2/3", 0.8873]}, "method": {"name": "r²SCAN supercell at one k-point, searched from several starting structures in PBEsol, relaxed in VASP, given its energies by single points in our DFT code, corrected for its size, and set against HSE06's band edges", "program": "VASP 6.6.1 for the supercells' structures, with our DFT code for their energies, our DFT code for the band edges and the permittivity, and pydefect 0.10.1 for the correction", "known_error": "Seven anion vacancies' levels were 0.6 eV from measured ones on average; formation energies were 0.5 eV off for Schottky and Frenkel pairs, nearly all in halides, and a like calculation of neutral oxygen vacancies was 0.8 eV off. All those tests but the oxygen vacancies' had VASP's energies for the supercells, and not our DFT code's. The cells weren't relaxed again in our DFT code, which would usually change the energies only slightly. A capture's relaxation and emission peak are more sensitive to that."}, "notes": ["The remaining notes are on the crystal's structure and ground state.", "The gap of an oxide of Zn, Cd, In or tetravalent Sn in r²SCAN is often half the real one."], "caution": "Some of these results are doubtful; see the notes after them.", "structure": {"cell": {"a": 7.184, "c": 5.597}, "sites": [["Mg", "1a", 0, 0, 0], ["Cd", "1b", "1/3", "2/3", 0.4919], ["Cd", "3d", 0.5026, 0.4974, 0.9916], ["Cd", "3d", 0.8376, 0.1624, 0.498], ["O", "1a", 0, 0, 0.3512], ["O", "1b", "1/3", "2/3", 0.8873], ["O", "3d", 0.5019, 0.4981, 0.3877], ["O", "3d", 0.8464, 0.1536, 0.8947]], "relaxed_in": "r²SCAN", "starting_structure": "a calculated one, made by putting other elements into a structure from the Materials Project or the Crystallography Open Database and relaxing it with the learned potential PET-OMat"}, "values": {"host_band_gap_eV": 1.46, "stable_charges": [2, 0], "further_charges_may_be_stable": true, "transition_levels": [{"charges": "+2/0", "above_valence_band_eV": 1.17, "below_conduction_band_eV": 0.29}], "formation_energy_with_fermi_level_at_valence_band_top_eV": {"+2": -2.34, "+1": -1.03, "0": -0.01}, "formation_energy_with_fermi_level_in_mid_gap_eV": -0.88, "growth_for_these_energies": {"favours_the_defect": "most", "chemical_potentials_from_elements_at_0_K_eV": {"O": -2.51}, "in_equilibrium_with": ["the phases into which the crystal would decompose, in its place", "elemental Cd", "solid CdO from the Materials Project"]}, "opposite_growth": {"chemical_potentials_from_elements_at_0_K_eV": {"O": -1.1}, "in_equilibrium_with": ["the phases into which the crystal would decompose, in its place", "O₂ gas at 1000 K and 1 bar"], "adds_to_formation_energy_eV": 1.41}}, "ground_state": {"method": "r²SCAN", "program": "our DFT code", "energy_above_hull_meV_per_atom": 89, "magnetic_order": "none"}, "notes_on_the_results": {"notes": ["Charges from +2 to 0 were calculated, in a supercell of 96 atoms whose images lie 11.2 Å apart. There, at one mean-value k-point, away from Γ, VASP relaxed nine defect structures with PBEsol, and then, with r²SCAN, the best at each charge that the defect held. A relaxation stops, often at its first step in the second functional, once it is predicted to gain under 4 meV more in the first or 8 meV in the second, and that gain is counted. One that runs out of steps may have up to 50 meV left. The size correction (after Kumagai and Oba) uses a static permittivity of 9.7 to 11.0 by axis, from our DFT code's perturbation theory with r²SCAN. That functional gives this crystal a direct gap of only 0.51 eV, so the permittivity is a rough one, from a coarse k-mesh that avoids the points of high symmetry. Of three sites it is on the one that is lowest at a charge of +2, by 0.45 and 0.55 eV in PBEsol. Its other charges were started only there, and on another site its levels may differ. Of the four sites that O has, only three were calculated.", "Aligned by the mean electrostatic potential, HSE06's valence-band top lies 0.67 eV below r²SCAN's, and its conduction-band bottom 0.30 eV above r²SCAN's, whose gap is 0.49 eV with the supercell's settings. Unless it is said below, a deep level stays put while those edges move, so its depth changes by that edge's shift.", "The formation energies and levels are from single points in our DFT code with r²SCAN, at the same k-point, on the structures that VASP relaxed: the perfect cell's and the defect's at charges of +2, +1 and 0. The elements' energies are our DFT code's too, as the chemical potentials are. The structures, the spins, the orbitals that decide which states count and the relaxation that follows a capture are VASP's. So are r²SCAN's own gap and band edges above.", "The level (+2/0) takes more than one electron at once (negative U), and there the charge +1 lies 0.14 eV higher.", "At a charge of +2, its 4 nearest Cd (at first 2.19 to 2.21 Å away) move about 0.35 Å outwards. At a charge of 0, its 4 nearest Cd (at first 2.19 to 2.21 Å away) move about 0.3 Å inwards.", "These energies put the crystal 89 meV per atom above its competing phases of other formulas, so it is taken as level with them, which narrows the chemical potentials' range or fixes them.", "No figures are given for its capture of a hole at a charge of 0, since the runs don't settle how much energy the atoms then give to phonons.", "No run was made at a negative charge, since the search stops where PBEsol shows no level of the defect's own for more electrons, so such a state isn't ruled out.", "O₂ is taken as no richer than at 1000 K and 1 bar, and all else is at 0 K. With the Fermi level less than 1.17 eV above the valence-band top its energy is below zero, so it would form until it had pushed the Fermi level back. No growth is in equilibrium with so unstable a crystal. Its own atoms' chemical potentials are on average 0.09 eV higher than those that are used, and one element's may be many times that, which would shift the formation energies, but not the levels. When neutral it costs about nothing, so it mixes freely with the host."]}, "run_times": {"this_property": ["Our DFT code, r²SCAN single point (16 atoms, 48 k-points): 10 s on 4 vCPUs (Intel Xeon).", "Our DFT code, HSE06 single point (16 atoms, 80 k-points): 66 s on 16 vCPUs (AMD EPYC).", "Our DFT code, r²SCAN single point with band energies (16 atoms, 96 k-points, bands at 4 k-points): 20 s on 4 vCPUs (AMD EPYC).", "Our DFT code, r²SCAN DFPT permittivity and Born charges with their ground state (16 atoms, 36 k-points): 3.5 min on 16 vCPUs (AMD EPYC).", "Our DFT code, r²SCAN DFPT Γ-point phonons with their ground state (16 atoms, 36 k-points): 27 min on 16 vCPUs (AMD EPYC).", "pydefect, finite-size charge corrections, 10 runs: 2 to 5 s each on 4 vCPUs, summing to 26 s.", "Our DFT code, r²SCAN single point, 4 runs (1 k-point): from 66 s (96 atoms) to 2.8 min (95 atoms, spin-polarised, charged cell) on 4 vCPUs (Intel Xeon), summing to 6.9 min.", "Its runs, timed or not, include those on the perfect crystal, and any on an element, but not those behind its hull of competing phases."]}}